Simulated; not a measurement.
{"material": "amorphous Ge₃₅Sb₈Se₅₇", "family": "infrared chalcogenide glasses", "design": {"base": "Se", "second": "Ge", "second_percent": 35, "third": "Sb", "third_percent": 8, "fourth": null, "fourth_percent": 0}, "nominal_atomic_percent": {"Ge": 35.0, "Sb": 8.0, "Se": 57.0}, "method": "One cell of this glass, which learned potentials quenched from the melt and DFT then relaxed. One cell's values scatter about the glass's. The melts were cooled under a load, which was chosen to bring six trial glasses near their measured densities. So fast a quench leaves more disorder than a real glass has, and the composition may really crystallise or unmix. VASP then calculated the cells in r²SCAN+rVV10 at one k-point, without spin. A cell counts as relaxed if no force is over 0.15 eV/Å. A learned potential proposes how the ions follow a strain or a field, and directions in which it slides are pinned. That can leave one cell's modulus a fifth too high. The moduli are Voigt's averages, an upper bound. Neighbours are counted within 0.4 Å of the sum of their covalent radii but not across four-membered rings, and their means are over the atoms. The mean bond length averages each kind of bond's median. The formation energy is from the elements' crystals and molecules, whose runs had their own cutoff and k-meshes, with no correction. The electrons' responses are plain r²SCAN's. The spectrum is of independent electrons on a finer mesh, with the empty bands raised by HSE06's shift. Tauc's line is fitted where α is 100,000 to 400,000 per cm. The index is at 1550 nm, from that spectrum alone. The index leaves out the defects' absorption, below the Tauc gap or under 0.25 eV in r²SCAN. A nearly gapless cell's index can be a fifth from the others'.", "check_against_measurements": {"summary": "Against measurements on chalcogenide films and glasses, this method's mean error, and its root-mean-square error in a change, were: density 3% low and 4% (32 cases, and 1 with no value); Young's modulus 14% low and 20% (32 cases); index 7% high and 11% (18 cases); dielectric constant κ 4% high and 24% (8 cases, and 2 with no value); Tauc gap 22% low and 29% (27 cases). Over amorphous materials of all sorts, they were 1% high and 2% for 50 bond lengths, and 1% high and 13% for 53 coordination numbers. Between like materials the Tauc gap did no better than predicting no change. There were too few cases to judge dielectric constant κ. No formation energy or thermal conductivity was compared.", "properties": {"density": {"bar": "met", "least_change_taken_as_resolved": "10%"}, "Young's modulus": {"bar": "missed, with an error in a change of 20%, against a bar of 13% and 44% for predicting no change", "least_change_taken_as_resolved": "22%"}, "refractive index": {"bar": "missed, with an error in a change of 11%, against a bar of 3.5% and 22% for predicting no change", "least_change_taken_as_resolved": "13%"}, "mean bond length": {"bar": "missed, with an error in a change of 2.7% among films, against a bar of 2% and 22% for predicting no change", "least_change_taken_as_resolved": "4%"}, "mean coordination number": {"bar": "missed, with an error in a change of 13% (15% among films), against a bar of 10% and 69% for predicting no change", "least_change_taken_as_resolved": "17%"}}, "failed": {"Tauc gap, between like materials": "an error in a change of 29%, against a bar of 9% and 24% for predicting no change"}}, "atoms_in_the_cell": {"Ge": 35, "Sb": 8, "Se": 57}, "density_g_per_cm3": 4.622, "youngs_modulus_gpa": 16.837, "mean_coordination": 2.78, "mean_bond_length_angstrom": 2.485, "formation_energy_ev_per_atom": -0.161, "static_dielectric_constant": 16.053, "refractive_index": 2.97, "tauc_gap_ev": 1.422, "bulk_modulus_gpa": 15.184, "shear_modulus_gpa": 6.401, "electronic_dielectric_constant": 8.233, "hse06_gap_between_levels_at_gamma_ev": 1.43, "failures": [], "structure_from_the_learned_potential": {"cubic_cell_side_angstrom": 14.077, "positions_angstrom": {"Ge": [[1.616, 2.468, 1.373], [3.873, 3.262, 4.769], [7.553, 12.943, 8.48], [7.377, 11.237, 2.636], [6.221, 13.17, 12.689], [2.202, 5.555, 8.418], [5.354, 9.627, 0.315], [11.954, 8.888, 1.266], [12.517, 11.564, 12.315], [8.386, 0.57, 3.221], [12.777, 1.203, 13.753], [1.243, 5.078, 3.869], [1.708, 13.344, 13.012], [12.673, 11.529, 6.948], [11.286, 3.003, 7.832], [5.387, 4.272, 8.795], [1.357, 6.932, 11.676], [3.909, 10.679, 4.316], [3.404, 2.304, 13.53], [13.983, 8.865, 3.107], [6.345, 4.304, 11.887], [7.159, 2.653, 0.756], [4.761, 6.223, 11.95], [8.41, 6.761, 0.21], [6.013, 13.363, 5.787], [12.145, 0.641, 7.224], [9.812, 6.981, 3.011], [4.69, 7.496, 9.719], [1.533, 9.723, 14.02], [12.088, 5.461, 10.239], [1.279, 8.821, 6.297], [5.707, 2.102, 7.654], [10.179, 6.167, 6.751], [4.456, 10.654, 7.777], [12.235, 3.906, 1.949]], "Sb": [[0.464, 2.82, 5.197], [9.415, 9.837, 7.502], [12.44, 6.898, 8.015], [3.633, 0.465, 8.238], [13.873, 13.033, 9.973], [10.192, 12.472, 4.754], [8.334, 1.429, 11.236], [9.601, 8.541, 11.398]], "Se": [[12.751, 13.293, 5.193], [5.725, 2.005, 11.448], [0.159, 6.997, 4.765], [3.508, 13.981, 0.292], [10.98, 6.443, 12.086], [10.006, 13.173, 2.26], [8.512, 2.871, 2.68], [3.612, 8.638, 5.631], [7.911, 0.546, 13.975], [8.261, 4.26, 13.342], [3.402, 4.191, 10.158], [0.578, 4.794, 1.573], [3.502, 13.437, 5.921], [6.135, 10.866, 5.793], [11.581, 9.648, 6.0], [3.579, 10.273, 12.925], [11.019, 5.794, 4.58], [13.742, 1.035, 1.868], [3.605, 5.413, 3.852], [11.762, 3.313, 13.677], [0.552, 1.229, 12.239], [11.334, 6.357, 1.253], [11.373, 3.155, 10.213], [2.534, 3.166, 6.77], [0.395, 11.051, 8.352], [14.014, 8.552, 12.662], [9.162, 0.653, 5.45], [11.067, 12.835, 8.326], [9.247, 4.021, 7.154], [0.256, 4.95, 11.0], [2.149, 12.335, 10.927], [7.158, 11.177, 0.028], [7.64, 6.251, 2.476], [4.685, 6.239, 7.577], [11.28, 13.585, 13.105], [8.314, 7.611, 6.839], [2.061, 8.66, 1.956], [11.155, 9.167, 9.391], [0.236, 0.871, 8.158], [8.306, 12.907, 11.042], [0.274, 11.796, 0.278], [6.098, 2.751, 5.339], [9.998, 9.317, 2.778], [2.507, 1.649, 3.549], [6.19, 13.592, 3.167], [10.498, 10.251, 13.136], [4.97, 3.265, 1.21], [13.147, 4.35, 7.125], [2.881, 6.251, 13.357], [6.319, 7.776, 13.126], [7.391, 5.028, 9.898], [5.987, 9.399, 9.435], [0.578, 10.604, 4.673], [7.883, 1.372, 8.454], [5.55, 9.359, 2.672], [5.236, 12.785, 9.331], [2.312, 8.056, 9.737]]}}, "structure_relaxed_by_dft": {"cubic_cell_side_angstrom": 14.228, "positions_angstrom": {"Ge": [[1.63, 2.596, 1.378], [3.872, 3.34, 4.772], [7.677, 13.035, 8.524], [7.566, 11.42, 2.629], [5.949, 13.487, 12.505], [2.245, 5.641, 8.476], [5.526, 9.784, 0.328], [12.015, 8.81, 1.296], [12.658, 11.945, 12.577], [8.393, 0.454, 3.251], [12.903, 1.324, 13.943], [1.248, 5.255, 3.901], [1.683, 13.608, 13.026], [13.206, 11.524, 6.418], [11.519, 2.939, 8.254], [5.218, 4.113, 8.992], [1.47, 7.214, 11.911], [4.255, 10.52, 4.024], [3.512, 2.466, 13.698], [14.08, 9.163, 3.228], [5.782, 4.181, 12.304], [7.182, 2.649, 0.712], [5.069, 6.55, 12.15], [8.481, 6.672, 0.406], [6.007, 13.417, 5.756], [12.446, 0.891, 6.855], [9.872, 6.933, 3.223], [4.677, 7.632, 9.885], [1.594, 10.006, 14.174], [12.295, 5.628, 10.64], [1.696, 8.692, 6.399], [5.614, 2.058, 7.62], [10.421, 6.3, 7.186], [4.531, 10.637, 7.636], [12.378, 3.914, 2.146]], "Sb": [[0.445, 3.018, 5.259], [10.007, 10.057, 7.93], [12.801, 6.842, 8.302], [3.609, 0.302, 8.12], [13.912, 13.22, 9.834], [10.283, 12.54, 5.063], [7.932, 1.569, 11.033], [9.94, 8.985, 11.565]], "Se": [[12.789, 12.921, 4.473], [5.331, 1.359, 11.112], [0.167, 7.163, 4.794], [3.558, 14.203, 0.089], [10.654, 6.564, 12.132], [9.725, 12.94, 2.316], [8.643, 2.683, 2.572], [3.872, 8.5, 5.393], [7.721, 0.617, 13.861], [8.04, 4.394, 13.511], [3.192, 4.15, 10.265], [0.549, 4.893, 1.619], [3.497, 13.488, 5.782], [6.241, 10.908, 5.718], [11.794, 9.584, 6.109], [3.682, 10.495, 13.136], [11.117, 5.932, 4.914], [13.981, 1.085, 1.835], [3.621, 5.512, 3.888], [11.846, 3.411, 14.025], [0.435, 1.294, 12.306], [11.352, 6.233, 1.443], [11.71, 3.313, 10.65], [2.549, 3.246, 6.791], [0.529, 11.346, 8.223], [0.029, 8.907, 12.73], [9.38, 0.718, 5.372], [11.379, 13.001, 7.742], [9.522, 4.203, 7.707], [0.242, 5.218, 11.624], [2.054, 12.587, 10.937], [7.163, 11.458, 0.168], [7.725, 6.125, 2.707], [4.729, 6.201, 7.803], [11.367, 13.856, 13.481], [8.685, 7.847, 7.548], [1.946, 8.885, 1.982], [11.788, 9.399, 9.782], [0.254, 0.989, 8.289], [8.29, 13.131, 10.996], [0.37, 12.102, 0.3], [6.083, 2.8, 5.334], [10.0, 9.241, 2.686], [2.404, 1.772, 3.625], [6.201, 13.718, 3.186], [10.811, 10.522, 13.535], [5.002, 3.094, 1.415], [13.425, 4.357, 7.527], [3.098, 6.68, 13.512], [6.656, 8.086, 13.206], [7.165, 4.562, 10.261], [5.999, 9.477, 9.391], [0.91, 10.62, 4.978], [7.821, 1.351, 8.306], [5.482, 8.896, 2.469], [5.242, 12.712, 9.109], [2.286, 8.156, 9.84]]}}, "run_times": ["melt and quench on a learned NEP in LAMMPS, and an anneal on PET-MAD-S 1.6, 6 runs (100 atoms): 913 to 946 s each on 4 vCPUs (AMD EPYC).", "r²SCAN+rVV10 relaxation in VASP, 6 runs (100 atoms): 830 to 3,851 s each on 16 vCPUs (AMD EPYC, Intel Xeon).", "r²SCAN response to a field in VASP, 4 runs (100 atoms): 1,097 to 2,882 s each on 16 vCPUs (AMD EPYC, Intel Xeon).", "r²SCAN+rVV10 force constants in VASP, 4 runs (100 atoms): 608 to 805 s each on 16 vCPUs (AMD EPYC).", "r²SCAN+rVV10 elastic constants in VASP, 6 runs (100 atoms): 646 to 1,319 s each on 16 vCPUs (AMD EPYC, Intel Xeon).", "HSE06 levels in VASP, 4 runs (100 atoms): 105 to 230 s each on 16 vCPUs (AMD EPYC).", "r²SCAN optical spectrum in VASP, 4 runs (100 atoms): 320 to 578 s each on 16 vCPUs (AMD EPYC, Intel Xeon)."]}